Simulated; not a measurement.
{"material": "amorphous As₂₂Se₆₁Te₁₇", "nominal_atomic_percent": {"As": 22.0, "Se": 61.0, "Te": 17.0}, "how_its_cells_were_made": "A learned potential (a NEP) cooled 6 melts of about 100 atoms (starting temperature 1200 K) at 0.7 K/ps, under 0.3 GPa, and another, PET-MAD, annealed them. VASP, in r²SCAN+rVV10 without spin, then relaxed each glass's atoms and volume at 0 K. The melts were cooled under a load, which was chosen to bring six trial glasses near their measured densities. So fast a quench leaves more disorder than a real glass has, and the composition may really crystallise or unmix.", "cell": "Number 5 of 6. One cell's values scatter about the glass's.", "atoms_in_the_cell": {"As": 22, "Se": 61, "Te": 17}, "structure": {"method": "A learned potential's quench, last relaxed in r²SCAN+rVV10 by our DFT code.", "cubic_cell_side_angstrom": 14.61, "positions_angstrom": {"As": [[4.87, 8.07, 11.31], [1.58, 2.21, 12.2], [13.95, 11.47, 2.67], [13.66, 14.18, 13.41], [12.73, 8.69, 12.24], [5.65, 14.15, 3.79], [0.93, 1.91, 0.98], [3.63, 7.44, 5.23], [1.59, 11.4, 14.38], [7.5, 1.62, 11.43], [9.65, 11.8, 5.63], [11.43, 14.57, 5.71], [8.64, 14.28, 14.1], [14.53, 14.33, 8.62], [5.12, 1.53, 10.31], [14.0, 7.7, 0.56], [10.96, 1.06, 11.57], [13.47, 2.61, 7.16], [6.27, 7.48, 2.93], [2.49, 1.22, 4.19], [3.04, 8.09, 0.04], [9.03, 7.52, 1.36]], "Se": [[1.65, 9.37, 13.03], [8.23, 6.33, 14.09], [0.25, 13.68, 2.89], [4.72, 6.12, 1.68], [11.05, 11.86, 3.63], [14.07, 5.92, 9.95], [11.49, 10.7, 8.44], [9.07, 14.16, 5.55], [4.2, 6.58, 13.09], [10.35, 8.64, 11.77], [14.21, 2.06, 9.39], [13.81, 2.79, 12.65], [2.32, 14.11, 8.98], [12.03, 1.45, 3.88], [9.81, 5.24, 6.84], [11.17, 1.82, 7.2], [6.44, 10.43, 6.67], [0.69, 5.83, 4.52], [8.71, 3.54, 11.31], [12.8, 0.11, 2.14], [7.72, 2.37, 5.4], [4.52, 12.97, 12.27], [4.97, 3.81, 10.27], [1.41, 10.32, 1.99], [5.85, 12.63, 10.44], [4.13, 5.42, 3.87], [12.39, 13.66, 11.42], [1.43, 6.46, 0.87], [1.32, 14.42, 12.68], [10.64, 1.04, 14.0], [6.55, 9.61, 12.3], [10.77, 9.16, 0.75], [9.77, 4.26, 2.48], [8.49, 6.69, 5.59], [6.82, 1.18, 13.7], [7.63, 11.99, 7.99], [1.53, 6.02, 11.09], [2.65, 2.94, 14.17], [14.52, 0.5, 6.33], [12.4, 6.27, 1.71], [1.27, 3.02, 3.08], [13.78, 10.75, 5.02], [4.61, 12.63, 2.27], [1.34, 8.08, 4.77], [13.46, 8.18, 9.98], [13.25, 6.57, 13.16], [8.49, 14.48, 1.9], [4.27, 13.57, 5.71], [4.11, 4.23, 6.61], [4.66, 9.08, 3.81], [13.82, 3.45, 0.29], [6.78, 6.8, 10.55], [4.56, 1.69, 3.13], [6.9, 8.15, 8.57], [7.12, 9.0, 1.27], [6.41, 6.74, 6.69], [13.88, 11.76, 13.84], [2.21, 8.86, 8.34], [8.99, 14.4, 10.91], [11.91, 7.39, 3.73], [6.0, 1.09, 8.08]], "Te": [[9.94, 10.57, 13.44], [12.94, 5.78, 5.44], [2.83, 12.0, 4.22], [9.22, 10.62, 9.55], [4.07, 10.68, 9.09], [5.37, 11.11, 13.9], [7.37, 3.41, 3.16], [9.36, 4.02, 14.59], [7.58, 10.87, 4.34], [2.05, 11.96, 10.37], [10.96, 6.7, 8.67], [2.44, 2.35, 6.66], [6.46, 3.53, 7.61], [9.23, 12.0, 1.84], [3.01, 6.61, 9.09], [0.86, 11.92, 6.56], [12.01, 8.58, 6.93]]}}, "density": {"method": "The volume that VASP's r²SCAN+rVV10 gave after the learned potential's quench.", "known_error": "It was about 4% under the measured density in 32 chalcogenide glasses and films.", "g_per_cm3": 4.6}, "thermal_conductivity": {"method": "Calculated by the harmonic theory of Allen and Feldman, in r²SCAN+rVV10 without spin, by our plane-wave PAW DFT code. That relaxed the cell's atoms again at its volume, to 0.003 eV/Å, and found its force constants by perturbation theory, at 300 eV and Γ. They were interpolated to 4×4×4 wavevectors. The long-ranged forces of the Born charges are left out in this cell, where the filled and empty levels at that k-point, which may be a defect's, lie within 0.5 eV, and the levels there are smeared by 0.05 eV. A mode's diffusivity sums its couplings to the others by the heat flux, and we gave that sum's delta function a Gaussian's standard deviation of 0.33 meV, which is four spacings of the lower half of the modes. The modes have Bose–Einstein statistics, and the structure is frozen at every temperature. Anharmonicity, the long free paths of sound waves, any electrons' heat and a film's interfaces are left out.", "known_error": "It usually reads low, and it failed its check on changes. For about 35 chalcogenide glasses and films at room temperature, it gave a median of about 0.75 of the measured value, and 0.6 to 1.15 for eight in ten. Most bulk selenides read about 0.7, as did Ge₂Sb₂Te₅, the best-measured film, while one laboratory's films and two Te-rich glasses mostly read high. It followed the changes among bulk Ge–Ga–Se glasses, but among like tellurides it did worse than assuming none. Other temperatures are unchecked, and many such glasses soften or crystallise below 600 K.", "at_300_k_w_per_m_k": 0.131, "along_x_y_and_z_at_300_k_w_per_m_k": [0.129, 0.11, 0.153], "by_temperature_w_per_m_k": {"100 K": 0.122, "150 K": 0.127, "200 K": 0.129, "250 K": 0.13, "300 K": 0.131, "400 K": 0.131, "500 K": 0.131, "600 K": 0.132}}, "run_times": ["r²SCAN+rVV10 relaxation, perturbation theory and Allen–Feldman sums in our DFT code (100 atoms): 1,291 s on 16 vCPUs (AMD EPYC)."]}